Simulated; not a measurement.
{"material": "amorphous Zn₃₈Ga₃₇In₂₅ oxide", "family": "amorphous oxide semiconductors", "design": {"base": "Zn", "second": "Ga", "second_percent": 37, "third": "In", "third_percent": 25, "fourth": null, "fourth_percent": 0}, "nominal_atomic_percent": {"Ga": 16.02, "In": 10.82, "O": 56.71, "Zn": 16.45}, "method": "One cell of this glass, which learned potentials quenched from the melt and DFT then relaxed. One cell's values scatter about the glass's. Springs kept the hot anions from pairing. So fast a quench leaves more disorder than a real glass has, and the composition may really crystallise or unmix. VASP then calculated the cells in r²SCAN+rVV10 at one k-point, without spin. A cell counts as relaxed if no force is over 0.15 eV/Å. A learned potential proposes how the ions follow a strain or a field, and directions in which it slides are pinned. That can leave one cell's modulus a fifth too high. The moduli are Voigt's averages, an upper bound. Neighbours are counted within 1.32 times the cation's usual distance to its three nearest anions, and their means are over the cations. The mean bond length averages each kind of bond's median. The formation energy is from the elements' crystals and molecules, whose runs had their own cutoff and k-meshes, with no correction. The electrons' responses are plain r²SCAN's. ε∞ is from our DFT code, by perturbation theory on a 3×3×3 mesh, with the cells as VASP had relaxed them. The ions' part of κ is VASP's, with Born charges from a finite field at one k-point. The spectrum is VASP's, of independent electrons on a 3×3×3 mesh, with the empty bands raised by HSE06's shift. Tauc's line is fitted where α is 30,000 to 200,000 per cm, and no gap is given where it ends well below the cells' lowest transitions. The index is at 633 nm, from our DFT code's ε∞, with that spectrum's dispersion.", "check_against_measurements": {"summary": "Against measurements on dense films and bulk glasses of oxides and oxynitrides, this method's mean error, and its root-mean-square error in a change, were: density 1% low and 5% (45 cases); Young's modulus 18% low and 21% (29 cases); index 1% high and 3% (34 cases); dielectric constant κ 3% low and 37% (76 cases); Tauc gap 13% low and 23% (31 cases, and 1 with no value). Over amorphous materials of all sorts, they were 1% high and 2% for 50 bond lengths, and 1% high and 13% for 53 coordination numbers. No formation energy or thermal conductivity was compared. Those cases had ε∞ from VASP's finite field at one k-point, so the index and κ with our DFT code's ε∞ haven't been compared with measurements.", "properties": {"density": {"bar": "met", "least_change_taken_as_resolved": "12%"}, "Young's modulus": {"bar": "missed, with an error in a change of 21% (23% among films), against a bar of 11% and 64% for predicting no change", "least_change_taken_as_resolved": "26%"}, "refractive index": {"bar": "missed, with an error in a change of 4.1% among films, against a bar of 3.5% and 19% for predicting no change", "least_change_taken_as_resolved": "7%"}, "dielectric constant κ": {"bar": "missed, with an error in a change of 37% (45% among films), against a bar of 15% and 90% for predicting no change", "least_change_taken_as_resolved": "57%"}, "mean bond length": {"bar": "missed, with an error in a change of 2.7% among films, against a bar of 2% and 22% for predicting no change", "least_change_taken_as_resolved": "4%"}, "mean coordination number": {"bar": "missed, with an error in a change of 13% (15% among films), against a bar of 10% and 69% for predicting no change", "least_change_taken_as_resolved": "17%"}}}, "atoms_in_the_cell": {"Ga": 15, "In": 11, "O": 55, "Zn": 16}, "density_g_per_cm3": 5.895, "youngs_modulus_gpa": 106.732, "mean_coordination": 4.738, "mean_bond_length_angstrom": 2.009, "formation_energy_ev_per_atom": -1.793, "static_dielectric_constant": 15.257, "refractive_index": 2.077, "bulk_modulus_gpa": 95.982, "shear_modulus_gpa": 40.593, "electronic_dielectric_constant": 4.103, "hse06_gap_between_levels_at_gamma_ev": 2.321, "failures": [], "structure_from_the_learned_potential": {"cubic_cell_side_angstrom": 10.641, "positions_angstrom": {"Ga": [[7.902, 2.384, 5.79], [9.863, 2.545, 8.34], [6.231, 3.748, 8.33], [0.981, 7.211, 10.586], [1.26, 9.965, 1.499], [1.748, 1.82, 6.694], [1.211, 9.863, 8.845], [6.382, 10.236, 0.167], [10.345, 7.185, 4.254], [4.288, 1.566, 4.876], [6.069, 8.462, 8.571], [7.462, 0.578, 8.233], [4.596, 4.649, 1.781], [2.907, 7.459, 7.899], [3.736, 1.45, 1.258]], "In": [[0.957, 4.183, 1.33], [9.49, 1.112, 0.642], [4.351, 0.973, 8.426], [6.976, 0.99, 2.931], [9.818, 0.24, 5.383], [8.99, 3.601, 3.16], [8.078, 5.928, 6.663], [6.372, 7.112, 3.336], [6.32, 9.538, 5.666], [0.608, 4.968, 7.317], [2.25, 4.386, 4.216]], "O": [[9.47, 4.929, 1.494], [1.66, 3.687, 6.088], [4.303, 10.314, 4.844], [2.871, 5.076, 2.338], [4.707, 7.331, 7.878], [6.879, 2.252, 7.369], [1.275, 6.364, 3.972], [4.14, 4.928, 5.298], [4.396, 3.576, 8.668], [4.401, 7.785, 2.632], [3.709, 1.965, 6.606], [7.027, 7.575, 1.401], [1.405, 8.121, 1.519], [10.33, 9.364, 7.948], [9.653, 2.132, 6.535], [7.959, 2.43, 1.678], [3.318, 0.918, 10.154], [1.542, 5.472, 10.446], [9.481, 4.451, 8.231], [6.319, 4.889, 6.89], [1.962, 8.194, 9.311], [10.389, 2.924, 10.564], [2.201, 8.111, 6.355], [3.134, 2.44, 3.809], [5.345, 0.308, 1.693], [7.51, 9.628, 9.302], [6.028, 2.134, 4.575], [9.81, 7.339, 10.378], [2.49, 5.633, 7.908], [7.954, 10.621, 6.432], [7.97, 10.39, 1.253], [5.538, 10.039, 7.544], [1.273, 0.725, 5.254], [2.088, 2.431, 1.248], [8.911, 1.273, 9.204], [4.628, 5.68, 0.255], [5.955, 5.098, 2.97], [6.851, 9.597, 3.671], [7.16, 4.1, 9.847], [8.008, 4.173, 4.971], [10.37, 8.941, 4.852], [10.068, 6.412, 6.128], [8.866, 7.252, 3.198], [4.916, 2.904, 1.371], [6.465, 7.366, 5.392], [1.105, 2.501, 8.31], [0.441, 3.436, 3.282], [6.15, 1.157, 9.709], [2.771, 0.037, 2.271], [2.343, 0.081, 7.675], [0.676, 10.597, 10.447], [10.615, 0.358, 2.355], [7.577, 7.407, 8.033], [8.626, 1.574, 4.19], [5.201, 8.915, 10.192]], "Zn": [[5.911, 4.151, 4.665], [6.501, 2.703, 0.329], [3.592, 4.021, 6.94], [1.402, 1.584, 3.199], [8.992, 4.327, 10.288], [5.153, 7.423, 0.686], [8.32, 8.97, 2.461], [8.713, 6.657, 1.203], [4.356, 9.687, 2.896], [2.596, 7.044, 2.708], [0.274, 8.224, 6.582], [3.354, 5.0, 9.667], [2.593, 9.888, 5.789], [5.058, 6.326, 6.296], [1.595, 1.869, 10.089], [8.982, 8.405, 9.003]]}}, "structure_relaxed_by_dft": {"cubic_cell_side_angstrom": 10.606, "positions_angstrom": {"Ga": [[7.886, 2.389, 5.777], [9.825, 2.545, 8.344], [6.198, 3.739, 8.304], [0.983, 7.169, 10.546], [1.231, 9.909, 1.512], [1.734, 1.819, 6.668], [1.211, 9.844, 8.825], [6.35, 10.183, 0.192], [10.312, 7.143, 4.242], [4.289, 1.557, 4.861], [6.054, 8.429, 8.556], [7.421, 0.555, 8.209], [4.598, 4.638, 1.77], [2.896, 7.432, 7.858], [3.713, 1.434, 1.28]], "In": [[0.944, 4.164, 1.326], [9.449, 1.114, 0.644], [4.336, 0.99, 8.414], [6.956, 0.997, 2.93], [9.787, 0.237, 5.366], [8.953, 3.616, 3.148], [8.041, 5.89, 6.632], [6.402, 7.115, 3.3], [6.316, 9.485, 5.656], [0.598, 4.945, 7.286], [2.247, 4.357, 4.189]], "O": [[9.447, 4.94, 1.492], [1.647, 3.671, 6.057], [4.315, 10.266, 4.841], [2.86, 5.051, 2.309], [4.698, 7.324, 7.827], [6.855, 2.244, 7.35], [1.277, 6.316, 3.962], [4.105, 4.919, 5.257], [4.362, 3.526, 8.653], [4.398, 7.746, 2.639], [3.704, 1.967, 6.584], [6.998, 7.59, 1.356], [1.384, 8.063, 1.528], [10.298, 9.367, 7.895], [9.643, 2.129, 6.527], [7.935, 2.442, 1.678], [3.299, 0.871, 10.139], [1.526, 5.426, 10.389], [9.423, 4.459, 8.194], [6.263, 4.866, 6.849], [1.955, 8.165, 9.275], [10.336, 2.923, 10.518], [2.204, 8.076, 6.299], [3.139, 2.419, 3.773], [5.314, 0.298, 1.722], [7.488, 9.572, 9.302], [6.028, 2.142, 4.569], [9.78, 7.302, 10.312], [2.481, 5.605, 7.865], [7.946, 10.57, 6.416], [7.94, 10.371, 1.266], [5.556, 10.037, 7.532], [1.266, 0.716, 5.223], [2.062, 2.41, 1.254], [8.87, 1.254, 9.181], [4.614, 5.659, 0.231], [5.972, 5.091, 2.952], [6.874, 9.565, 3.675], [7.124, 4.122, 9.817], [8.005, 4.191, 4.975], [10.333, 8.911, 4.812], [10.037, 6.388, 6.106], [8.831, 7.224, 3.174], [4.903, 2.888, 1.369], [6.468, 7.325, 5.362], [1.112, 2.517, 8.293], [0.431, 3.416, 3.278], [6.126, 1.149, 9.693], [2.732, 0.02, 2.298], [2.343, 0.09, 7.646], [0.65, 10.56, 10.429], [10.528, 0.314, 2.374], [7.557, 7.377, 7.987], [8.609, 1.585, 4.177], [5.132, 8.901, 10.151]], "Zn": [[5.896, 4.16, 4.661], [6.491, 2.697, 0.321], [3.576, 4.011, 6.912], [1.383, 1.555, 3.207], [8.956, 4.354, 10.249], [5.111, 7.405, 0.679], [8.386, 8.994, 2.494], [8.666, 6.663, 1.17], [4.322, 9.639, 2.905], [2.6, 7.01, 2.71], [0.279, 8.195, 6.554], [3.329, 4.959, 9.629], [2.596, 9.862, 5.765], [5.019, 6.32, 6.239], [1.606, 1.87, 10.054], [8.964, 8.382, 8.944]]}}, "run_times": ["r²SCAN response to a field in our DFT code, 3 runs (97 atoms): 25 to 28 s each on one H100."]}